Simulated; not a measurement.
{"formula": "Sr6P3N", "space_group": "R-3", "property": "relaxed structure and formation energy", "method": {"name": "r²SCAN+rVV10", "program": "dft", "known_error": "On compounds with a large volume per atom in our tests, it missed measured formation enthalpies by 0.06 eV per atom and volumes by 1.7% on average. Its competing phases and elements may have used any of our builds. Put on one zero, their energies agreed within 0.13 meV per atom in nine of ten, but about one magnetic run in fifty ended in another state."}, "notes": ["A learned potential took the relaxation's first steps, and DFT finished it. No distortion of lower symmetry was looked for, except any that an order of spins or orbitals brings, so the crystal may be unstable against one.", "The hull is built from a list of measured and predicted phases of these elements, in the same method. Most of those were relaxed by a learned potential and then loosely by DFT, which in a few left the potential's cell as it was.", "A label such as Sr1 counts that element's sites, in the structure's order.", "The formation energy is relative to fcc Sr (ferromagnetic in r²SCAN+rVV10, unlike the real metal; the moments lower that metal by about 8 meV per Sr atom), black P (measured enthalpies usually start from red P or else from white P, which lies higher) and N₂ molecules.", "Our list of phases has no other structure of this formula, so none was compared.", "The gap in r²SCAN+rVV10 is typically 20 to 30% too narrow, by our tests."], "structure": {"cell": {"a": 12.554, "c": 13.721}, "sites": [["Sr", "18f", 0.0308, 0.1982, 0.4008], ["Sr", "18f", 0.0307, 0.186, 0.8943], ["P", "18f", 0.0477, 0.2708, 0.1898], ["N", "3a", 0, 0, 0], ["N", "3b", 0, 0, 0.5]], "relaxed_in": "r²SCAN+rVV10", "before_relaxation": {"source": "a calculated one from the Open Quantum Materials Database", "space_group": "R-3", "cell": {"a": 12.539, "c": 14.02}, "sites": [["Sr", "18f", 0.0287, 0.1984, 0.4017], ["Sr", "18f", 0.03, 0.185, 0.8914], ["P", "18f", 0.047, 0.2703, 0.194], ["N", "3a", 0, 0, 0], ["N", "3b", 0, 0, 0.5]]}}, "values": {"formation_energy_eV_per_atom": -1.121, "energy_above_hull_meV_per_atom": 55, "cohesive_energy_eV_per_atom": 3.83, "band_gap_eV": 1.12, "gap_is_direct": false, "least_direct_gap_eV": 1.26, "density_g_per_cm3": 3.37, "volume_Å3_per_atom": 31.21, "magnetic_order": "none", "dimensions_of_bonding": 3, "is_polar": false, "nearest_neighbours_Å": {"Sr–N": 2.61, "Sr–P": 3.0}, "neighbours": {"Sr1": "1 N at 2.69 Å and 3 P (1 at 3.01, 1 at 3.02 and 1 at 3.09 Å) [SrNP₃, with angles of 95 to 136°]", "Sr2": "1 N at 2.61 Å and 3 P (1 at 3.00, 1 at 3.04 and 1 at 3.10 Å) [SrNP₃, with angles of 92 to 156°]", "P": "6 Sr at 3.00 to 3.10 Å", "N1": "6 Sr at 2.61 Å", "N2": "6 Sr at 2.69 Å"}, "shortest_distances_of_other_pairs_Å": {"Sr–Sr": 3.58}, "lowest_mixture_of_other_formulas": [{"formula": "Sr3P2", "space_group": "I-42d", "share_of_atoms": 0.5, "formation_energy_eV_per_atom": -1.271, "structure_is_from": "the Materials Project"}, {"formula": "Sr3PN", "space_group": "Pnma", "share_of_atoms": 0.5, "formation_energy_eV_per_atom": -1.081, "structure_is_from": "our own calculations"}], "energy_above_that_mixture_meV_per_atom": 55}, "notes_on_the_results": {"notes": ["Through its 3 P and 1 N, each Sr shares edges with 4 Sr, and corners with 12 Sr (Sr–N/P–Sr 87 to 180°).", "The relaxed crystal is itself among the listed phases, one from OQMD.", "No moments survive from a start with parallel spins.", "The band gap is indirect, from the zone-boundary point k = (0.5, 0.5, 0) to Γ. The least direct gap lies at Γ. Here k is in the reciprocal axes of the conventional cell."]}, "run_times": {"relaxation_and_ground_state": ["The learned potential PET-MAD, first guess at the structure, which DFT may not use (20 atoms): 12 s on 4 vCPUs (AMD EPYC).", "r²SCAN+rVV10 single point, 2 runs (20 atoms): 9 s (81 k-points) and 10 s (3×3×3 k-mesh, spin-polarised) on 16 vCPUs (AMD EPYC).", "r²SCAN+rVV10 relaxation (20 atoms, 3×3×3 k-mesh, 5 steps): 10 s on 16 vCPUs (AMD EPYC).", "r²SCAN+rVV10 single point with band energies, 2 runs (20 atoms, 3×3×3 k-mesh): 9 s (bands at 31 k-points) and 13 s (bands at 40 k-points) on 16 vCPUs (AMD EPYC).", "Together these used 14 vCPU-minutes."]}}